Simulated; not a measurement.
{"formula": "Rh2O3", "space_group": "Pbcn", "property": "band gap under pressure", "method": {"name": "r²SCAN, from cells of slightly less and more volume with the shape and atoms relaxed, at 0 K", "program": "dft", "known_error": "In our tests of r²SCAN on nine mostly stiff crystals without moments, the gap's dE/d ln V was on average 1.0 eV from the measured one and its dE/dP 7 meV per GPa, though a soft crystal's error per GPa can be many times that."}, "notes": ["The remaining notes are on the crystal's structure and ground state.", "The measured crystal that matches it was made under high pressure, and may be only metastable at normal pressure."], "caution": "The crystal's structure or ground state is in some doubt; see the notes after the results.", "structure": {"cell": {"a": 7.265, "b": 5.183, "c": 5.389}, "sites": [["Rh", "8d", 0.1063, 0.2497, 0.0308], ["O", "4c", 0, 0.5511, 0.25], ["O", "8d", 0.1512, 0.1062, 0.3872]], "relaxed_in": "r²SCAN", "starting_structure": "a measured one from the Crystallography Open Database"}, "values": {"gap_slope_with_pressure_meV_per_GPa": 9.9, "gap_slope_with_log_volume_eV": -2.61, "least_direct_gap_slope_with_log_volume_eV": -2.67, "hydrostatic_bulk_modulus_GPa": 262}, "ground_state": {"method": "r²SCAN", "program": "dft", "energy_above_hull_meV_per_atom": 0, "band_gap_eV": 0.98, "magnetic_order": "none"}, "notes_on_the_results": {"notes": ["With 2% less and more volume (steps of 0.02 in ln V), and the shape and atoms relaxed, the pressure changes by +5.51 and −4.99 GPa, which is a bulk modulus of 262 GPa. Each 1% of volume changes a by 0.39%, b by 0.31% and c by 0.30%.", "The r²SCAN gap changes by +54 meV when squeezed and by −50 meV when stretched, so dE/d ln V is −2.61 eV and dE/dP is 9.9 meV per GPa.", "The least direct gap changes by +56 meV when squeezed and by −51 meV when stretched, so its dE/d ln V is −2.67 eV and its dE/dP is 10.2 meV per GPa.", "The remaining notes are on the crystal's structure and ground state.", "In our tests on compounds of Rh, Ir, Pd, Pt or Au with oxygen or a halogen, so narrow a gap in r²SCAN was typically 45 to 65% narrower than HSE06's, which may itself be too wide."]}, "run_times": {"this_property": ["r²SCAN relaxation in a fixed cell, 6 runs (20 atoms, 200 k-points): from 11 s (1 step) to 16 s (3 steps) on 16 vCPUs (AMD EPYC), summing to 86 s.", "r²SCAN single point with band energies (20 atoms, 54 k-points, bands at 46 k-points): 21 s on 4 vCPUs (AMD EPYC).", "r²SCAN single point with band energies, 2 runs (20 atoms, bands at 46 k-points): 10 s (120 k-points) and 10 s (96 k-points) on 16 vCPUs (AMD EPYC).", "Together these used 30 vCPU-minutes."]}}